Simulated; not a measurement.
{"formula": "Y2O3", "space_group": "Ia-3", "property": "sound speeds, the Debye temperature, and rough estimates of the thermal conductivity", "method": {"name": "Christoffel's equation for sound, starting from the crystal as relaxed in PBE+D3", "program": "dft", "run_in": "PBE+D3", "by_quantity": ["Debye temperature, longitudinal speed of sound, transverse speed of sound: PBE+D3, from the elastic constants"], "in_general": "The elastic constants, from strained cells in the ground state's own method, give the speeds and the Debye temperature. Cahill's model gives the conductivity of a glass, and Slack's formula a rough one for the crystal, with no scattering calculated and the anharmonicity guessed from Poisson's ratio. In our test on 51 measured crystals, with r²SCAN's elastic constants, Slack's was typically off by a factor of 2.6, either way. The ground state's own program gives the stresses. Our own scripts fit the elastic constants to them, and apply the published formulas."}, "structure": {"cell": {"a": 10.596}, "sites": [["Y", "8a", 0, 0, 0], ["Y", "24d", 0.2825, 0, 0.25], ["O", "48e", 0.0982, 0.1411, 0.6297]], "relaxed_in": "PBE+D3", "starting_structure": "a measured one from the Crystallography Open Database"}, "values": {"longitudinal_sound_speed_of_a_polycrystal_in_km/s": 6.71, "shear_sound_speed_of_a_polycrystal_in_km/s": 3.53, "Debye_mean_of_the_sound_speeds_in_km/s": 3.94, "highest_sound_speed_in_any_direction_in_km/s": 6.87, "lowest_sound_speed_in_any_direction_in_km/s": 3.22, "acoustic_impedance_of_a_polycrystal_in_MRayl": 33.8, "Debye_temperature_from_the_elastic_constants_in_K": 477, "least_lattice_thermal_conductivity_at_300_K_by_Cahill's_model_in_W/(m_K)": 1.06, "lattice_thermal_conductivity_at_300_K_by_Slack's_formula_in_W/(m_K)": 3.2}, "notes_on_the_results": {"notes": ["Sound, from the elastic constants by the DFT code's PBE+D3: in a polycrystal 6.71 km/s lengthwise and 3.53 in shear, from a bulk modulus of 143 GPa, a shear modulus of 62.8 GPa and a density of 5.04 g/cm³. Its acoustic impedance is 33.8 MRayl.", "The three waves' speeds in km/s are 6.50, 3.75 and 3.75 along a. Over all directions they range from 3.22 to 6.87.", "Debye temperature: 477 K, from a mean speed of 3.94 km/s, which is over the single crystal's directions and weights the slowest waves most.", "Cahill's model gives 1.06 W/(m K) at 300 K for the conductivity that its lattice would have as a glass, which is roughly the least that it could have.", "Slack's formula gives 3.2 W/(m K) at 300 K, for 40 atoms in the primitive cell and a Grüneisen parameter of 1.83, which is only guessed from Poisson's ratio, 0.31. No scattering of phonons was calculated."]}, "run_times": {"this_calculation": ["PBE+D3 relaxation in a fixed cell for the elastic constants, 3 runs (40 atoms, 32 k-points): from 6 s (2 steps) to 62 s (5 steps) on 16 vCPUs, summing to 2.0 min."]}}